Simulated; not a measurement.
{"formula": "Li4TiTcO6", "space_group": "C2", "property": "a calculation that gave no result", "of": {"calculation": "magnetocrystalline anisotropy", "settings": {"functional": "r2SCAN", "self-consistent": false}}, "method": {"name": "magnetocrystalline anisotropy, for the crystal as relaxed in r²SCAN", "program": "dft"}, "notes": ["The remaining notes are on the crystal's structure and ground state.", "r²SCAN can choose the wrong magnetic order, or give one to a crystal that really has none."], "caution": "The crystal's structure or ground state is in some doubt; see the notes after the results.", "structure": {"cell": {"a": 5.096, "b": 8.808, "c": 5.1, "beta": 109.64}, "sites": [["Li", "2a", 0, 0, 0], ["Li", "2a", 0, 0.3178, 0], ["Li", "2a", 0, 0.6565, 0], ["Li", "2b", 0, 0.1583, 0.5], ["Ti", "2b", 0, 0.4906, 0.5], ["Tc", "2b", 0, 0.8254, 0.5], ["O", "4c", 0.2276, 0.6551, 0.7343], ["O", "4c", 0.242, 0.4854, 0.27], ["O", "4c", 0.2473, 0.3357, 0.7312]], "relaxed_in": "r²SCAN", "starting_structure": "a calculated one from the Open Quantum Materials Database"}, "ground_state": {"method": "r²SCAN", "program": "dft", "energy_above_hull_meV_per_atom": 18, "magnetic_order": "antiferromagnetic"}, "notes_on_the_results": {"notes": ["The anisotropy is not settled, since second variation couldn't be solved, and self-consistent runs alone aren't made for an order of so low a symmetry. The finest k-mesh has 42 points, with a smearing of 0.05 eV.", "The remaining notes are on the crystal's structure and ground state.", "Without a U, the gap in r²SCAN of a compound with moments on an open d shell can be several times too narrow."]}, "run_times": {"this_calculation": ["r²SCAN single point with force-theorem magnetic anisotropy, stopped by an error (24 atoms, 42 k-points, spin-polarised): 17 s on 16 vCPUs (AMD EPYC).", "r²SCAN single point (24 atoms, 42 k-points, spin-polarised): 65 s on 4 vCPUs (Intel Xeon).", "pymatgen, Ewald sums of magnetic dipoles: 2 s on 4 vCPUs (Intel Xeon).", "Together these used 9.0 vCPU-minutes."]}}